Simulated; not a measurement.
{"formula": "LaBiSnO6", "space_group": "P-31c", "property": "large polarons", "method": {"name": "r²SCAN, by Fröhlich's model and Feynman's solution of it, from the band masses, the Born charges and the vibrations at Γ", "program": "dft", "known_error": "In our tests on six simple semiconductors and halides, the electrons' coupling lay within 20% of the value that follows from measurements in five (listed by Devreese, arXiv:cond-mat/0004497) and was half of it in CuCl (whose measured phonon we took from memory), and holes, edges of d or f bands and compounds of Pb, Bi or Po weren't tested."}, "notes": ["Spin–orbit coupling is left out. Where an edge is made of the levels of Bi or Sn, other than s levels, it can change that carrier's mass severalfold, and the other values change with the mass.", "Masses are in electron masses, at the polar phonons' energy from each band edge, and α is the Fröhlich coupling. The model leaves out short-range forces, which can trap a carrier whatever its α.", "Here k is in the reciprocal vectors of the cell that is given.", "The remaining notes are on the crystal's structure and ground state.", "The gap in r²SCAN is typically 20 to 30% too narrow, by our tests."], "values": {"electron_frohlich_coupling": 2.25, "electron_polaron_binding_meV": 126, "electron_polaron_mass_m_e": 0.97, "hole_frohlich_coupling": null, "hole_polaron_binding_meV": null, "hole_polaron_mass_m_e": null, "mean_longitudinal_polar_phonon_meV": 54}, "structure": {"cell": {"a": 5.469, "c": 10.428}, "sites": [["La", "2b", 0, 0, 0], ["Bi", "2c", "1/3", "2/3", 0.25], ["Sn", "2d", "2/3", "1/3", 0.25], ["O", "12i", 0.0045, 0.3656, 0.64]], "relaxed_in": "r²SCAN", "starting_structure": "a calculated one from the Alexandria database"}, "ground_state": {"method": "r²SCAN", "program": "dft", "energy_above_hull_meV_per_atom": 36, "magnetic_order": "none"}, "notes_on_the_results": {"notes": ["ε∞ is 4.13 and ε₀ is 15.0, and 1/ε∞ − 1/ε₀, as a mean over directions, is 0.176. The longitudinal polar modes that screen most lie between 19 and 77 meV. One mean stands for them only roughly.", "Electrons, at Γ: the conductivity mass is 0.62, and α uses ⟨√m⟩² = 0.60. Summed over the polar modes, α is 2.25, and with a mean phonon of 54 meV the length √(ħ/2mω) is 10.8 Å. The polaron is bound by 126 meV, and its mass is 0.97.", "Holes, at a point near k = (0.19, 0.15, 0.24): the conductivity mass is 3.7, and α uses ⟨√m⟩² = 4.3. Summed over the polar modes, α is 6.02, and with a mean phonon of 54 meV the length √(ħ/2mω) is 4.0 Å. The polaron is bound by 365 meV, and its mass is 44. With the band's anisotropy, the coupling adds to the polaron's mass, to first order, as α = 8.38 would in a round band. By direction and band, the masses run from about 1.5 to 17 or more, so one mass stands for them only roughly. The polaron's binding and mass are unsure, since so strongly coupled a carrier may well trap itself and hop, which a large polaron's model doesn't describe. None of these numbers for the holes counts as a value, since in r²SCAN another valley at a point near k = (0.33, 0.33, 0.46), or a flat stretch of the band, lies within 0.05 eV of their edge, and the model leaves that out.", "Each band within 0.12 eV of an edge is calculated out to 0.4 Å⁻¹ from it, and interpolated smoothly between the calculated directions. The conductivity mass is from the carriers' mean squared speed in those bands, by Boltzmann's weights. Their kT is set to two fifths of the phonons' energy, so that a parabolic band's current would be carried at that energy.", "For the coupling and the range of masses, a band is taken as a parabola in each direction, which understates α and the polaron's mass where it flattens further out. Where it doesn't reach the phonons' energy, the parabola is fitted where it comes nearest to that, and is rough. In the coupling, a split-off band counts by its Boltzmann factor at 300 K, or is left out if it's over 0.04 eV away and flat in some direction. A polaron's mass is the conductivity mass times the factor that Feynman's whole solution gives for the ellipsoid that best fits its band."]}, "run_times": {"this_property": ["r²SCAN DFPT Γ-point phonons, permittivity and Born charges with their ground state (18 atoms, 75 k-points, further k-points of its own for the field's response): 56 s on 16 vCPUs (Intel Xeon).", "r²SCAN single point with band energies, 2 runs (18 atoms, 48 k-points): 12 s (bands at 56 k-points) and 34 s (bands at 393 k-points) on 16 vCPUs (Intel Xeon).", "r²SCAN single point with band energies, 2 runs (18 atoms, 48 k-points, bands at 21 k-points): 10 s each on 4 vCPUs (Intel Xeon).", "Together these used 29 vCPU-minutes."]}}